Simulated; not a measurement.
{"formula": "BaZrMoN4", "space_group": "P2_1/m", "property": "elastic stiffness", "method": {"name": "r²SCAN, from the stresses under strains of about 1% with the atoms relaxed, at 0 K", "program": "dft", "known_error": "In our tests of r²SCAN on semiconductors and insulators without moments, the bulk modulus was typically 6% from the measured one (167 crystals), and the shear modulus 4%, mostly too high (57)."}, "notes": ["The constants are the independent ones, in Voigt's notation, with x along a and y in the plane of a and b.", "The first three moduli are a polycrystal's, as Hill's means of Reuss's and Voigt's bounds, and they give the sound speeds and the Debye temperature. The hydrostatic bulk modulus is a single crystal's, in the limit of zero pressure. The minimum conductivity is Cahill's estimate of what vibrations alone would carry in the same solid fully disordered, at high temperature, and isn't the crystal's.", "An elastically stable crystal can still have unstable vibrations.", "The remaining notes are on the crystal's structure and ground state.", "The gap in r²SCAN is typically 20 to 30% too narrow, by our tests."], "caution": "Some of these results are doubtful; see the notes after them.", "structure": {"cell": {"a": 5.767, "b": 5.866, "c": 7.367, "beta": 108.57}, "sites": [["Ba", "2e", 0.225, 0.25, 0.439], ["Zr", "2e", 0.321, 0.25, 0.9635], ["Mo", "2e", 0.7762, 0.25, 0.8472], ["N", "2e", -0.0002, 0.25, 0.0761], ["N", "2e", 0.9757, 0.25, 0.6942], ["N", "4f", 0.4559, 0.5125, 0.1773]], "relaxed_in": "r²SCAN", "starting_structure": "a calculated one from the Alexandria database"}, "values": {"bulk_modulus_GPa": 75.0, "shear_modulus_GPa": 20.9, "young_modulus_GPa": 57.5, "poisson_ratio": 0.37, "elastically_stable": true, "elastic_constants_GPa": {"C11": 197, "C12": 32.3, "C13": 46.9, "C22": 114, "C23": 39.4, "C33": 167, "C44": 10.8, "C55": 27.6, "C66": 13.3, "C15": -20.3, "C25": -5.0, "C35": -13.7, "C46": -10.2}, "density_g_per_cm3": 5.35, "hydrostatic_bulk_modulus_GPa": 70.5, "bulk_modulus_bounds_GPa": [70.5, 79.5], "shear_modulus_bounds_GPa": [7.6, 34.3], "universal_anisotropy_index": 18, "bulk_over_shear_modulus": 3.58, "young_moduli_along_x_y_z_GPa": [170, 102, 144], "linear_compressibilities_along_x_y_z_per_TPa": [3.66, 6.65, 3.87], "longitudinal_sound_speed_km_per_s": 4.39, "transverse_sound_speed_km_per_s": 1.98, "mean_sound_speed_km_per_s": 2.23, "debye_temperature_K": 259, "minimum_lattice_thermal_conductivity_W_per_m_K": 0.71}, "ground_state": {"method": "r²SCAN", "program": "dft", "energy_above_hull_meV_per_atom": 63, "magnetic_order": "none"}, "notes_on_the_results": {"notes": ["The crystal is so anisotropic that its polycrystal's shear modulus, and what follows from that, is only a rough guide. The stiffness against a strain in the proportions ε₄ = 1, ε₆ = 0.9 is so near zero that a small error could make the crystal unstable."]}, "run_times": {"this_property": ["r²SCAN relaxation in a fixed cell for the elastic constants, 9 runs (14 atoms, 72 k-points): from 7 s (1 step) to 17 s (7 steps) on 16 vCPUs (AMD EPYC), summing to 1.9 min."]}}